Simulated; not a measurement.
{"formula": "C9H21P", "space_group": "P-1", "property": "point defect", "of": {"defect": "C vacancy", "site": ["C", "2i", 0.2216, 0.3258, 0.4367]}, "method": {"name": "r²SCAN+rVV10 supercell at one k-point, searched from several starting structures in PBEsol, corrected for its size, and set against HSE06's band edges", "program": "VASP 6.6.1, with our DFT code for the band edges and the permittivity, and pydefect 0.10.1 for the correction"}, "notes": ["Only the nearest neighbours are listed, so longer bonds may be left out.", "The remaining notes are on the crystal's structure and ground state.", "In a crystal of molecules, the gap in r²SCAN+rVV10 was typically 35 to 45% narrower than by G₀W₀ in our tests."], "caution": "Some of these results are doubtful; see the notes after them.", "values": {"stable_charges": null, "transition_levels": null, "formation_energy_with_fermi_level_at_valence_band_top_eV": null, "formation_energy_with_fermi_level_in_mid_gap_eV": null}, "structure": {"cell": {"a": 5.468, "b": 7.825, "c": 11.693, "alpha": 95.89, "beta": 94.71, "gamma": 93.36}, "sites": [["C", "2i", 0.0079, 0.0949, 0.2414], ["C", "2i", 0.0288, 0.5384, 0.7519], ["C", "2i", 0.2216, 0.3258, 0.4367], ["C", "2i", 0.2255, 0.3823, 0.9109], ["C", "2i", 0.2385, 0.5419, 0.8469], ["C", "2i", 0.2491, 0.1015, 0.1844], ["C", "2i", 0.2559, 0.1855, 0.517], ["C", "2i", 0.2821, 0.9336, 0.1106], ["C", "2i", 0.4727, 0.2291, 0.6078], ["H", "2i", -0.0003, -0.0153, 0.2921], ["H", "2i", 0.0269, 0.4191, 0.6936], ["H", "2i", 0.0557, 0.3728, 0.9535], ["H", "2i", 0.0864, 0.1637, 0.559], ["H", "2i", 0.1484, 0.9298, 0.8245], ["H", "2i", 0.1494, 0.4636, 0.2112], ["H", "2i", 0.1392, 0.9101, 0.0386], ["H", "2i", 0.2057, 0.4498, 0.4879], ["H", "2i", 0.2356, 0.6579, 0.9078], ["H", "2i", 0.228, 0.2658, 0.8509], ["H", "2i", 0.2549, 0.2079, 0.1305], ["H", "2i", 0.2826, 0.0634, 0.4665], ["H", "2i", 0.2698, 0.8238, 0.161], ["H", "2i", 0.3798, 0.3826, 0.9764], ["H", "2i", 0.3843, 0.3419, 0.389], ["H", "2i", 0.4041, 0.129, 0.2505], ["H", "2i", 0.4146, 0.5532, 0.8088], ["H", "2i", 0.3564, 0.7546, 0.4335], ["H", "2i", 0.4604, 0.9352, 0.0749], ["H", "2i", 0.4501, 0.3495, 0.661], ["H", "2i", 0.4913, 0.1272, 0.6645], ["P", "2i", 0.0636, 0.7163, 0.6607]], "relaxed_in": "r²SCAN+rVV10", "starting_structure": "a measured one from the Crystallography Open Database"}, "ground_state": {"method": "r²SCAN+rVV10", "program": "our DFT code", "energy_above_hull_meV_per_atom": 45, "magnetic_order": "none"}, "notes_on_the_results": {"notes": ["Charges from +2 to −2 were calculated, in a supercell of 124 atoms whose images lie 9.3 Å apart. There, at one mean-value k-point, away from Γ, VASP relaxed 16 defect structures with PBEsol, and then, with r²SCAN+rVV10, the best at each charge that the defect held. A relaxation stops, often at its first step in the second functional, once it is predicted to gain under 4 meV more in the first or 8 meV in the second, and that gain is counted. One that runs out of steps may have up to 50 meV left. The size correction (after Kumagai and Oba) uses a static permittivity of 2.5 to 2.7 by axis. Of three sites it is on the one that is lowest at a charge of 0, by 0.41 and 0.64 eV in PBEsol. Its other charges were started only there, and on another site its levels may differ. Of the nine sites that C has, only three were calculated.", "The band edges are HSE06's, by our DFT code, 5.6 eV apart. Aligned by the mean electrostatic potential, HSE06's valence-band top lies 0.46 eV below r²SCAN+rVV10's, and its conduction-band bottom 0.41 eV above r²SCAN+rVV10's, whose gap is 4.75 eV with the supercell's settings. Unless it is said below, a deep level stays put while those edges move, so its depth changes by that edge's shift.", "The defect's levels aren't settled, since at a charge of +2 the whole cell rearranged.", "The study goes on without counting those runs of the defect, so none of the numbers below is settled. That leaves no calculated state at a charge of +2, though one there may be stable. It may lie far lower, so any formation energy below may be far too high, and any charge beyond those that were calculated is a guess. As the Fermi level rises through the gap, the defect's charge goes from 0 to −2. (0/−2) lies 5.56 eV above the valence-band top and 0.06 eV below the conduction-band bottom. It takes more than one electron at once (negative U), and there the charge −1 lies 0.63 eV higher.", "At a charge of 0, one H atom nearby moves 1.4 Å, into the empty site, and then has 1 P at 1.41 Å, while 4 other H atoms move 0.7 to 1.2 Å, and 4 atoms have between them formed 1 C–H bond of 1.09 Å and 1 H–P bond of 1.41 Å. At a charge of −2, one H atom nearby moves 1.7 Å, into the empty site, and then has 1 C at 1.09 Å, while 3 other H atoms move 0.9 to 1.3 Å, and 4 atoms have between them formed 1 C–H bond of 1.09 Å and 1 H–P bond of 1.56 Å.", "Formation energy, not settled: 0.30 eV with the Fermi level in mid-gap (0.30 eV at the valence-band top and 0.18 eV at the conduction-band bottom), with a chemical potential, counted from the element at 0 K, of 0.00 eV for C, in equilibrium with elemental C and solid CH₄ from the Materials Project. By these energies the crystal can't form from H₂ at 1000 K and 1 bar (−0.71 eV for H), so, of the growths that its competing phases allow, the one that needs the least of that gas is taken, whether or not it is the best. These energies put the crystal 45 meV per atom above its competing phases of other formulas, so it is taken as level with them, which narrows the chemical potentials' range or fixes them.", "At a charge of +2, 0 and −2 at least one starting structure didn't settle, or rearranged the whole cell, and is left out. That near the conduction-band bottom, and at so high a charge, (0/−2) may not lie in the gap at all, given the error of the correction for the cell's size. (0/−2) lies inside r²SCAN+rVV10's own conduction band, and is in the gap only if it really stays put while that edge moves to HSE06's.", "These further numbers aren't settled. A state at a charge of +2 isn't counted, since the whole cell rearranged. If it is counted, then by r²SCAN+rVV10's own states, at +2, 0, −1 and −2, (+2/0) lies 0.49 eV above the valence-band top.", "The remaining notes are on the crystal's structure and ground state.", "Its volume ends 7% smaller than in the measured structure from which it began. The calculation leaves out thermal and zero-point expansion."], "on_the_method": {"known_error": "This sort of defect wasn't checked systematically, but donors' levels deeper than 0.1 eV were 0.4 eV from measured ones on average, and anion vacancies' 0.6 eV; formation energies were 0.5 eV off for Schottky and Frenkel pairs, nearly all in halides, and a like calculation of neutral oxygen vacancies was 0.8 eV off."}}, "run_times": {"this_property": ["Our DFT code, r²SCAN single point, 2 runs (62 atoms): 4 s (20 k-points) and 12 s (80 k-points) on 16 vCPUs (AMD EPYC).", "Our DFT code, r²SCAN single point with band energies, 4 runs (62 atoms): from 7 s (50 k-points, bands at 4 k-points) to 16 s (20 k-points, bands at 107 k-points) on 16 vCPUs (AMD EPYC), summing to 45 s.", "Our DFT code, HSE06 single point with band energies (62 atoms, 12 k-points, bands at 3 k-points): 3.7 min on 16 vCPUs (Intel Xeon).", "Our DFT code, r²SCAN DFPT Γ-point phonons, permittivity and Born charges with their ground state (62 atoms, 20 k-points, further k-points of its own for the field's response): 2.5 min on 16 vCPUs (Intel Xeon).", "pydefect, finite-size charge corrections, 18 runs: 2 to 3 s each on 4 vCPUs (AMD EPYC), summing to 43 s.", "Its runs, timed or not, include those on the perfect crystal, and any on an element, but not those behind its hull of competing phases."]}}